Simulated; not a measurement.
{"material": "P-3m1 NiTe₂(0001) on Cmcm Pd₃S(001)", "family": "joints between two conductors", "design": {"substrate": "Pd3S", "film": "NiTe2", "fit": 1}, "method": "One abrupt interface between two stoichiometric slabs in vacuum, at 0 K, with the film strained to the substrate. Indices are on the axes of each space group's standard setting. Each crystal was relaxed beforehand in r²SCAN+rVV10 in VASP. The learned potential PET-MAD ranked its faces and endings, and with D3 chose the arrangement, and but for magnetic metals and some other magnets set the film's thinning and inner displacements and each slab's far face, which DFT holds as they are. r²SCAN+rVV10 in our DFT code (PAW, 480 eV, dipole correction) relaxed up to 6 Å on each side of the interface, and the same atoms of each slab alone, for up to three pairs of endings. The values are those of the pair with the highest work of separation less the cost of its two cuts, which is the potential's less what the bare slabs gain in DFT.", "check_against_measurements": {"summary": "The works were compared with published values for 30 pairs. The 6 pairs of solid elements, whose values rest on estimated surface energies, were 0.27 J/m² off (root mean square), but the 24 of a metal on a carbide, nitride or boride, mostly measured as liquid drops and then raised by 28% (the median by which the solid metals' calculated surface energies exceed their liquids' measured surface tensions), were 1.3 J/m² too high on average, and their differences hardly beat predicting none (1.15 against 1.26 J/m²). The work functions of 41 faces, nearly all of elements, were 0.31 eV off, and 0.11 eV too low on average. Works between other compounds, and the distance, are unchecked. About a fifth of the library was added after this comparison: most of its magnets, ordered alloys and semimetals, every crystal of over 24 atoms, and those with Pr, Nd or a noble gas.", "properties": {"work of separation": {"bar": "missed, with an error in a change of 1.18 J/m², against a bar of 0.45 and 1.44 for predicting no change", "least_change_taken_as_resolved": "1.45 J/m²"}, "contact potential": {"bar": "missed, with an error in a change of 0.41 eV, against a bar of 0.30 and 0.82 for predicting no change", "least_change_taken_as_resolved": "0.45 eV"}}}, "warnings": ["Nothing tests how far the two crystals would react in time, or whether this interface could be grown. Other faces, endings or oxygen contents can give very different values."], "caution": "Some of these results are doubtful; see the notes after them.", "substrate": {"formula": "Pd3S", "space_group": "Cmcm", "lattice_lengths_A": [7.367, 5.358, 6.299], "face": "(001)", "cells_in_the_ending": 1, "outer_planes_before_relaxing": "Pd, Pd₂S at 1.6 Å", "on_the_relaxed_bare_face": "each element's outermost atom lies at a depth of 0.0 Å for S and 0.6 Å for Pd", "bare_work_function_eV": 4.98}, "film": {"formula": "NiTe2", "space_group": "P-3m1", "lattice_lengths_A": [3.849, 3.849, 5.288], "face": "(0001)", "cells_in_the_ending": 1, "outer_planes_before_relaxing": "Te, Ni at 1.3 Å, Te at 2.6 Å", "on_the_relaxed_bare_face": "each element's outermost atom lies at a depth of 0.0 Å for Te and 1.3 Å for Ni", "note": "The lattice lengths are the unstrained crystal's, and the bare levels the strained film's.", "bare_work_function_eV": 4.66}, "fit": "8 cells of NiTe₂(0001) on 5 of Pd₃S(001), with [11-20] along [100], in 98.7 Å² and 152 atoms; the film is strained by +0.5% and −4.3% in the plane and +3.4% along its normal", "values": {"work_of_separation_J_per_m2": 1.55, "shortest_distance_across_A": 2.53, "contact_potential_eV": -0.32}, "standard_errors": {}, "definitions": {"work_of_separation_J_per_m2": "The energy to part the interface into two relaxed slabs, with the film still strained.", "shortest_distance_across_A": "The shortest distance between an atom of the substrate and one of the film.", "contact_potential_eV": "The film's work function less the substrate's, on the bare faces that join."}, "search": ["the learned potential PET-MAD, with D3's dispersion, relaxed 32 placings of 2 pairs of endings, and has a work of separation of 1.54 J/m² for this one", "Pd₃S ends, before relaxing and in one cell of its face, in Pd, Pd₂S at 1.6 Å", "NiTe₂ ends, before relaxing and in one cell of its face, in Te, Ni at 1.3 Å, Te at 2.6 Å"], "other_endings": ["in the same DFT with Pd₃S ending in Pd₂S, Pd at 1.6 Å, which ranks 0.66 J/m² behind: contact potential −0.78 eV and work of separation 0.92 J/m², with a bare work function of 5.44 eV for Pd₃S and Te–Pd nearest across (its joined cell's furthest atom, of Te, moved 0.35 Å)"], "bonding": "shortest distance across 2.53 Å (Te–Pd, the film's atom first); contacts within 1.17 times their covalent radii and 0.7 Å of both atoms' shortest: Te–Pd 15.2 per nm² at 2.53–3.07 Å, Ni–Pd 2.0 per nm² at 2.74–2.82 Å", "structure": {"cell_A": [[5.957, 4.333, 0.0], [-10.858, 8.666, 0.0], [0.0, 0.0, 40.32]], "symbols": "Pd Pd S Pd Pd Pd S Pd Pd Pd S Pd Pd Pd S Pd Pd Pd S Pd Pd Pd S Pd Pd Pd S Pd Pd Pd S Pd Pd Pd S Pd Pd Pd S Pd Pd Pd S Pd Pd Pd S Pd Pd Pd S Pd Pd Pd S Pd Pd Pd S Pd Pd Pd S Pd Pd Pd S Pd Pd Pd S Pd Pd Pd S Pd Pd Pd S Pd Te Ni Te Te Ni Te Te Ni Te Te Ni Te Te Ni Te Te Ni Te Te Ni Te Te Ni Te Te Ni Te Te Ni Te Te Ni Te Te Ni Te Te Ni Te Te Ni Te Te Ni Te Te Ni Te Te Ni Te Te Ni Te Te Ni Te Te Ni Te Te Ni Te Te Ni Te Te Ni Te Te Ni Te", "substrate_atoms": 80, "positions_from_the_learned_potential_A": [[-4.89, 10.56, 7.15], [-8.54, 7.9, 7.15], [-2.67, 9.94, 6.9], [-6.28, 8.64, 8.57], [-7.64, 6.68, 10.14], [-4.0, 9.33, 10.14], [-3.91, 11.65, 10.16], [-6.3, 8.67, 11.71], [-4.94, 10.62, 13.15], [-8.57, 7.99, 13.31], [-2.71, 10.0, 13.3], [-6.21, 8.72, 14.83], [-7.71, 6.71, 16.11], [-4.03, 9.32, 16.46], [-3.94, 11.59, 16.41], [-6.78, 8.61, 17.79], [-1.73, 6.23, 7.15], [0.57, 7.9, 7.15], [0.48, 5.6, 6.9], [-3.13, 4.31, 8.57], [1.47, 6.68, 10.14], [-0.85, 5.0, 10.14], [-0.76, 7.31, 10.16], [-3.15, 4.33, 11.71], [-1.79, 6.3, 13.24], [0.51, 7.99, 13.23], [0.44, 5.69, 13.29], [-3.19, 4.34, 14.88], [1.48, 6.66, 16.84], [-0.78, 4.97, 16.62], [-0.73, 7.28, 16.44], [-3.01, 4.57, 18.27], [-6.29, 6.23, 7.15], [-3.98, 7.9, 7.15], [-4.07, 5.6, 6.9], [-1.72, 8.64, 8.57], [-3.09, 6.68, 10.14], [-5.4, 5.0, 10.14], [-5.31, 7.31, 10.16], [-1.75, 8.67, 11.71], [-6.35, 6.3, 13.29], [-4.03, 7.98, 13.25], [-4.12, 5.68, 13.28], [-1.71, 8.6, 14.83], [-3.07, 6.69, 16.43], [-5.34, 5.01, 16.49], [-5.32, 7.32, 16.45], [-1.7, 8.82, 17.9], [1.42, 1.89, 7.15], [3.73, 3.57, 7.15], [-7.23, 9.94, 6.9], [-4.88, 12.97, 8.57], [-6.24, 11.02, 10.14], [-8.56, 9.33, 10.14], [2.39, 2.98, 10.16], [0.0, 0.0, 11.71], [1.35, 1.97, 13.31], [3.62, 3.67, 13.25], [-7.27, 10.03, 13.28], [-4.98, 12.82, 14.79], [-6.25, 11.09, 16.69], [-8.63, 9.54, 15.94], [2.38, 3.11, 16.55], [0.2, 0.36, 17.72], [2.82, 6.23, 7.15], [-0.83, 3.57, 7.15], [-0.92, 1.27, 6.9], [1.43, 4.31, 8.57], [0.06, 2.35, 10.14], [3.71, 5.0, 10.14], [-2.16, 2.98, 10.16], [1.4, 4.33, 11.71], [2.76, 6.33, 13.27], [-0.89, 3.68, 13.3], [-0.97, 1.35, 13.31], [1.43, 4.46, 14.93], [-0.17, 2.4, 15.79], [3.69, 5.05, 16.49], [-2.26, 3.06, 16.48], [0.76, 3.06, 18.29], [-7.42, 7.89, 33.42], [-6.61, 9.91, 32.05], [-5.32, 8.13, 30.72], [-7.52, 8.03, 27.93], [-6.7, 10.04, 26.59], [-5.4, 8.26, 25.24], [-7.67, 8.15, 22.51], [-6.76, 10.16, 21.26], [-5.49, 8.38, 20.0], [-3.96, 6.26, 33.42], [-3.15, 8.28, 32.05], [-1.86, 6.51, 30.72], [-4.06, 6.41, 27.93], [-3.24, 8.41, 26.59], [-1.94, 6.63, 25.24], [-4.14, 6.44, 22.47], [-3.31, 8.53, 21.27], [-2.18, 6.78, 19.67], [-4.44, 10.06, 33.42], [-9.59, 7.74, 32.05], [-2.34, 10.3, 30.72], [-4.54, 10.2, 27.93], [-9.68, 7.87, 26.59], [-2.43, 10.42, 25.24], [-4.59, 10.38, 22.56], [-9.79, 8.01, 21.05], [-2.51, 10.47, 19.8], [-0.98, 8.43, 33.42], [-6.13, 6.12, 32.05], [-4.84, 4.34, 30.72], [-1.08, 8.57, 27.93], [-6.22, 6.25, 26.59], [-4.92, 4.47, 25.24], [-1.13, 8.63, 22.5], [-6.34, 6.35, 21.22], [-5.34, 4.63, 19.52], [2.48, 6.81, 33.42], [-2.67, 4.49, 32.05], [-1.38, 2.71, 30.72], [2.38, 6.95, 27.93], [-2.76, 4.62, 26.59], [-1.46, 2.84, 25.24], [2.24, 7.03, 22.32], [-2.83, 4.71, 21.11], [-1.5, 2.92, 19.7], [-0.5, 4.64, 33.42], [0.31, 6.66, 32.05], [1.6, 4.88, 30.72], [-0.6, 4.78, 27.93], [0.22, 6.79, 26.59], [1.51, 5.01, 25.24], [-0.69, 4.96, 22.42], [0.05, 6.9, 21.0], [1.43, 5.32, 19.46], [2.96, 3.01, 33.42], [3.77, 5.03, 32.05], [-5.8, 11.92, 30.72], [2.86, 3.16, 27.93], [3.68, 5.16, 26.59], [-5.88, 12.05, 25.24], [2.73, 3.29, 22.36], [3.55, 5.26, 21.0], [-6.02, 12.15, 19.69], [-0.02, 0.85, 33.42], [0.79, 2.87, 32.05], [-8.78, 9.76, 30.72], [-0.12, 0.99, 27.93], [0.7, 3.0, 26.59], [-8.86, 9.88, 25.24], [-0.19, 1.19, 22.26], [0.59, 3.31, 21.05], [-8.66, 9.69, 19.39]], "relaxed_positions_A": [[-4.89, 10.56, 7.15], [-8.54, 7.9, 7.15], [-2.67, 9.94, 6.9], [-6.28, 8.64, 8.57], [-7.64, 6.68, 10.14], [-4.0, 9.33, 10.14], [-3.91, 11.65, 10.16], [-6.3, 8.67, 11.71], [-4.97, 10.64, 13.18], [-8.6, 8.05, 13.31], [-2.72, 10.02, 13.28], [-6.24, 8.76, 14.84], [-7.65, 6.68, 16.19], [-4.01, 9.34, 16.42], [-3.92, 11.64, 16.33], [-6.74, 8.66, 17.85], [-1.73, 6.23, 7.15], [0.57, 7.9, 7.15], [0.48, 5.6, 6.9], [-3.13, 4.31, 8.57], [1.47, 6.68, 10.14], [-0.85, 5.0, 10.14], [-0.76, 7.31, 10.16], [-3.15, 4.33, 11.71], [-1.83, 6.33, 13.27], [0.5, 8.04, 13.27], [0.43, 5.71, 13.29], [-3.19, 4.36, 14.89], [1.51, 6.69, 16.87], [-0.81, 4.98, 16.61], [-0.71, 7.31, 16.41], [-3.01, 4.58, 18.27], [-6.29, 6.23, 7.15], [-3.98, 7.9, 7.15], [-4.07, 5.6, 6.9], [-1.72, 8.64, 8.57], [-3.09, 6.68, 10.14], [-5.4, 5.0, 10.14], [-5.31, 7.31, 10.16], [-1.75, 8.67, 11.71], [-6.38, 6.35, 13.32], [-4.05, 8.02, 13.27], [-4.14, 5.7, 13.28], [-1.73, 8.64, 14.83], [-3.06, 6.71, 16.43], [-5.33, 5.02, 16.56], [-5.33, 7.37, 16.46], [-1.71, 8.79, 17.94], [1.42, 1.89, 7.15], [3.73, 3.57, 7.15], [-7.23, 9.94, 6.9], [-4.88, 12.97, 8.57], [-6.24, 11.02, 10.14], [-8.56, 9.33, 10.14], [2.39, 2.98, 10.16], [0.0, 0.0, 11.71], [1.32, 2.01, 13.33], [3.61, 3.7, 13.25], [-7.28, 10.05, 13.26], [-5.0, 12.89, 14.75], [-6.23, 11.11, 16.6], [-8.64, 9.46, 16.07], [2.38, 3.1, 16.55], [0.13, 0.33, 17.79], [2.82, 6.23, 7.15], [-0.83, 3.57, 7.15], [-0.92, 1.27, 6.9], [1.43, 4.31, 8.57], [0.06, 2.35, 10.14], [3.71, 5.0, 10.14], [-2.16, 2.98, 10.16], [1.4, 4.33, 11.71], [2.73, 6.35, 13.28], [-0.9, 3.72, 13.34], [-0.99, 1.38, 13.25], [1.44, 4.47, 14.93], [-0.08, 2.41, 15.88], [3.71, 5.06, 16.44], [-2.23, 3.06, 16.45], [0.78, 3.05, 18.36], [-7.43, 7.83, 33.4], [-6.62, 9.85, 32.03], [-5.33, 8.07, 30.7], [-7.53, 7.97, 27.91], [-6.71, 9.98, 26.56], [-5.42, 8.2, 25.22], [-7.71, 8.16, 22.53], [-6.81, 10.17, 21.28], [-5.53, 8.38, 20.06], [-3.97, 6.21, 33.4], [-3.16, 8.22, 32.03], [-1.87, 6.45, 30.7], [-4.07, 6.35, 27.91], [-3.25, 8.35, 26.56], [-1.96, 6.57, 25.22], [-4.19, 6.44, 22.51], [-3.35, 8.5, 21.28], [-2.17, 6.78, 19.69], [-4.45, 10.0, 33.4], [-9.6, 7.68, 32.03], [-2.35, 10.24, 30.7], [-4.55, 10.14, 27.91], [-9.69, 7.81, 26.56], [-2.44, 10.36, 25.22], [-4.63, 10.38, 22.61], [-9.81, 7.97, 21.08], [-2.53, 10.42, 19.83], [-0.99, 8.37, 33.4], [-6.14, 6.06, 32.03], [-4.85, 4.28, 30.7], [-1.09, 8.51, 27.91], [-6.23, 6.19, 26.56], [-4.93, 4.41, 25.22], [-1.17, 8.62, 22.48], [-6.37, 6.35, 21.25], [-5.29, 4.64, 19.61], [2.47, 6.75, 33.4], [-2.68, 4.43, 32.03], [-1.39, 2.66, 30.7], [2.37, 6.89, 27.91], [-2.77, 4.56, 26.56], [-1.48, 2.78, 25.22], [2.21, 7.03, 22.3], [-2.92, 4.73, 21.08], [-1.49, 2.91, 19.72], [-0.51, 4.58, 33.4], [0.3, 6.6, 32.03], [1.59, 4.82, 30.7], [-0.61, 4.72, 27.91], [0.21, 6.73, 26.56], [1.5, 4.95, 25.22], [-0.77, 4.96, 22.4], [0.04, 6.89, 20.99], [1.42, 5.36, 19.42], [2.95, 2.96, 33.4], [3.76, 4.97, 32.03], [-5.81, 11.86, 30.7], [2.85, 3.1, 27.91], [3.67, 5.1, 26.56], [-5.9, 11.99, 25.22], [2.7, 3.32, 22.39], [3.53, 5.27, 20.99], [-6.04, 12.14, 19.74], [-0.03, 0.79, 33.4], [0.78, 2.81, 32.03], [-8.79, 9.7, 30.7], [-0.13, 0.93, 27.91], [0.69, 2.94, 26.56], [-8.87, 9.82, 25.22], [-0.22, 1.19, 22.24], [0.55, 3.32, 21.08], [-8.7, 9.63, 19.41]], "largest_force_eV_per_A": 0.035}, "notes_on_the_results": {"warnings": ["The joined cell has rearranged, moving an atom of Pd in Pd₃S by 1.5 Å, and another search could end elsewhere.", "Alone, the slab of Pd₃S has rearranged, moving an atom of S by 2.0 Å. Its bare levels are that slab's, and the work is measured against it."]}, "run_times": ["structure search with the learned potential PET-MAD and D3 (152 atoms): 231 s on 16 vCPUs (AMD EPYC).", "r²SCAN+rVV10 relaxation of a slab in our DFT code, 5 runs (72 to 152 atoms): 78 to 1,017 s each on 16 vCPUs (AMD EPYC, Intel Xeon).", "r²SCAN+rVV10 single point of a slab in our DFT code, 2 runs (152 atoms): 493 to 498 s each on 60 vCPUs (Intel Xeon).", "r²SCAN+rVV10 single point of a slab in our DFT code, 3 runs (72 to 80 atoms): 224 to 355 s each on 16 vCPUs (Intel Xeon)."]}